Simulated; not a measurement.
{"step": "PF3* → PF2* + F*", "face": "Ir(111)", "about": "Part of a network of reactions for the thermal atomic layer deposition of Ir on itself. The slab was cut from the crystal at rev-vdW-DF2's lattice (a = 3.859 Å), and is 11.1 Å thick, with its lowest 67% of atoms held. In rev-vdW-DF2's tests of this slab with Cl, CO and an adatom, a finer k-mesh than the energies' moved an energy of adsorption by up to 0.02 eV (1.0%), a wider cell (where the site was the same) by 0.05 eV (2.3%), and more held layers by 0.06 eV (2.9%), where the percentages are of those energies' mean size.", "method": "Plane-wave PAW DFT in our DFT code. rev-vdW-DF2 made the structures and vibrations, from starts that learned potentials proposed, and r²SCAN+rVV10, optB88-vdW and RPBE are single points on those structures. optB88-vdW is close kin to rev-vdW-DF2, so their agreement shows little, and RPBE has no dispersion, so it binds large fragments too weakly. A star marks what is adsorbed. Each fragment is alone in its cell on a clean face, where a film that grows is crowded and rough. Energies are electronic, with no zero-point energy unless they say so. The slab is Ir96, with its lowest 64 atoms held, in a cell of 1.03 nm² by 27.5 Å, with a dipole correction. Its k-mesh is 2×2 shifted for structures and 3×3 shifted for energies, which are extrapolated from a Gaussian smearing of 0.2 eV. Each energy had a search for lower electronic states. rev-vdW-DF2's also tested for a magnet, and the other methods have spin only where it found one. Wavenumbers are with the slab held still, so by the reduced mass the stretch of a bond to one of its atoms is too low, by up to about half where that atom is much the lighter. Reactants and products are each at their lowest found, and apart, from runs that aren't among those timed here. Free molecules and solids were relaxed in rev-vdW-DF2 too, in cells and meshes of their own, and each method has one cutoff for them and the slab. Atoms count as bonded within 1.22 times the sum of their covalent radii plus 0.1 Å, and hollows of different stacking aren't told apart.", "search": "The learned potential PET-MAD began 18 scans and 40 guesses with the bonds half made, and refined the lowest, which it also tried at 24 other places. Another learned potential climbed from 32 copies of the lowest tops. DFT tried 4 of the lowest paths, and a lower one may exist. Moves between sites and conformers are taken to be faster than the step. One calculator jumped between all these structures, which is the likely cause of any warning on its trajectory's energy.", "known_errors": ["Against 15 barriers of small molecules on Ru, Rh, Ir and NiAl, derived from measurements (three are those of functionals that match molecular beams, one of them RPBE), the mean absolute error was 0.41 eV (46% of the mean size) in rev-vdW-DF2, 0.50 (55%) in r²SCAN+rVV10, 0.35 (39%) in optB88-vdW and 0.16 (18%) in RPBE. On average rev-vdW-DF2 put the 7 from the gas 0.56 eV (77%) too low, the 5 splittings on the surface 0.29 eV (31%) too low and the 3 recombinations 0.28 eV (22%) too high. In rev-vdW-DF2, 29 differences between them of over 0.2 eV (0.87 on average) were 58% off, and 86% had the right sign. So rev-vdW-DF2 missed our pass mark (0.2 eV and 25%, with differences under 50% off and 85% right in sign). RPBE met it. Trends between faces are barely tested. No measured case had a halogen, a precursor or a large ligand, or was on Mo or a silicide.", "A random 162 steps were searched again on PET-MAD alone, about three times as hard and from another seed. In rev-vdW-DF2 its top was over 0.1 eV lower (about 14% of a typical barrier) in 24, and that much higher in 11. Only 10 of the lower ones were converged saddles that lead to the products, and those were at most 0.5 eV lower.", "As a test of the program alone, VASP made r²SCAN+rVV10 single points on the same structures for 1099 steps of smaller fragments without spin. Its barriers differed from our DFT code's by a mean 0.004 eV (0.6% of their mean size), and by at most 0.03."], "outcome": "The top is a saddle that was converged on DFT's forces, with a negative curvature along its mode. DFT relaxations from its two sides gave the structures before and after it. Those could stop at 0.05 eV/Å, so either may be a shelf and no true minimum.", "top_above_the_reactants_eV": {"rev-vdW-DF2": 1.34, "r²SCAN+rVV10": 1.43, "optB88-vdW": 1.38, "RPBE": 1.54, "range": "0.20 eV, 14% of their mean size (0.09 eV without RPBE)"}, "top_above_the_free_molecule_eV": {"rev-vdW-DF2": -0.62, "r²SCAN+rVV10": -1.07, "optB88-vdW": -0.57, "RPBE": 0.21, "range": "1.28 eV, 207% of their mean size (0.50 eV without RPBE)", "signs": "differ, but only by RPBE's"}, "reaction_energy_eV": {"rev-vdW-DF2": 0.59, "r²SCAN+rVV10": 0.59, "optB88-vdW": 0.64, "RPBE": 0.67, "range": "0.08 eV, 13% of their mean size (0.05 eV without RPBE)", "signs": "agree"}, "rates": {"about": "By transition-state theory, at kT/h over the highest in free energy of the top and the two sides, with no tunnelling, diffusion or count of equivalent paths. Where two fragments meet, a constant is per site, and is to be multiplied by both coverages. The adsorbate's atoms vibrate harmonically on a rigid slab, with imaginary modes and those under 50 cm⁻¹ raised to that, which understates the entropy of what is loosely bound.", "°C": [200, 300, 400], "forward": {"rev-vdW-DF2_zero_point_change_to_the_top_eV": -0.06, "rev-vdW-DF2_prefactor_over_the_top_at_300_°C_per_s": "2.1e+12", "log10_rate_constant_per_s": {"rev-vdW-DF2": [-1.4, 1.0, 2.8], "r²SCAN+rVV10": [-2.4, 0.2, 2.1], "optB88-vdW": [-1.9, 0.7, 2.4], "RPBE": [-3.5, -0.7, 1.3], "range": [2.1, 1.7, 1.5], "range_without_RPBE": [1.0, 0.8, 0.7]}}, "backward": {"rev-vdW-DF2_zero_point_change_to_the_top_eV": -0.01, "rev-vdW-DF2_prefactor_over_the_top_at_300_°C_per_s": "2.3e+12", "log10_rate_constant_per_s": {"rev-vdW-DF2": [4.5, 5.9, 6.9], "r²SCAN+rVV10": [3.6, 5.1, 6.2], "optB88-vdW": [4.5, 5.9, 6.9], "RPBE": [3.3, 4.9, 6.0], "range": [1.2, 1.0, 0.9], "range_without_RPBE": [0.9, 0.8, 0.7]}}, "from_the_gas": {"about": "Of an ideal gas that is trapped at every collision, and then either leaves or takes this step, on 15 sites a nm².", "collisions_per_site_and_s_at_10_Pa": [8600.0, 7800.0, 7200.0], "log10_chance_per_collision": {"rev-vdW-DF2": [0.0, -0.1, -0.3], "r²SCAN+rVV10": [0.0, 0.0, 0.0], "optB88-vdW": [0.0, -0.2, -0.5], "RPBE": [-7.1, -6.5, -6.1], "range": [7.1, 6.5, 6.1], "range_without_RPBE": [0.0, 0.2, 0.5]}}}, "in_rev-vdW-DF2": {"apart": {"PF3*": "P to 1 Ir", "F*": "F to 1 Ir", "PF2*": "P to 2 Ir"}, "along_the_path": {"before": {"eV_against_the_top_on_the_structures_mesh": -1.33, "parting_P2–F4_Å": 1.57, "bonded": "P to 1 Ir"}, "top": {"eV_against_the_top_on_the_structures_mesh": 0.0, "parting_P2–F4_Å": 1.95, "bonded": "P to 2 Ir; F to 1 Ir"}, "after": {"eV_against_the_top_on_the_structures_mesh": -0.53, "parting_P2–F4_Å": 3.14, "bonded": "P to 3 Ir; F to 1 Ir"}}, "at_the_top": {"bonds_to_the_slab_Å": {"P2–Ir(s)": [2.26, 2.42], "F4–Ir(s)": [2.15]}, "own_bonds_Å": {"F1–P2": 1.59, "P2–F3": 1.64, "P2–F4": 1.95}, "bader_charge_e": -0.28, "bader_charges_e": {"F1": -0.77, "P2": 1.91, "F3": -0.78, "F4": -0.64}, "work_function_eV": {"clean": 5.75, "with_it": 6.05}, "d_band_centre_of_the_bonded_atoms_when_clean_eV": -2.13, "largest_move_of_a_slab_atom_Å": 0.12, "wavenumbers_cm-1": "151i 66 108 128 148 206 300 306 438 468 670 796", "structure_Å": "F1 0.00 0.00 3.33; P2 0.09 -0.84 1.98; F3 -0.93 -1.93 2.64; F4 1.92 -0.17 2.11; Ir(s) 0.79 -2.19 0.11; Ir(s) -0.63 0.21 0.11; Ir(s) 2.19 0.21 0.01"}}, "notes": ["No barrier was sought between the gas and its adsorbed state."], "run_times": ["a search for a fragment's poses with the learned potential PET-MAD (100 atoms): 885 s on 16 vCPUs (AMD EPYC).", "a search for a step's saddles with the learned potential PET-MAD (100 atoms): 687 s on 16 vCPUs (AMD EPYC).", "rev-vdW-DF2 search for a saddle and its ends in our DFT code, with the learned potential PET-MAD choosing the steps, 2 runs (100 atoms): 967 to 1,239 s each on 16 vCPUs (AMD EPYC).", "rev-vdW-DF2 relaxation of a slab in our DFT code (96 atoms): 58 s on 16 vCPUs (AMD EPYC).", "rev-vdW-DF2 single point on a slab in our DFT code, with a search for lower electronic states, 3 runs (96 to 100 atoms): 30 to 712 s each on 16 vCPUs (AMD EPYC).", "r²SCAN+rVV10 single point on a slab in our DFT code, with a search for lower electronic states, 2 runs (96 to 100 atoms): 206 to 388 s each on 16 vCPUs (AMD EPYC).", "optB88-vdW single point on a slab in our DFT code, with a search for lower electronic states, 2 runs (96 to 100 atoms): 52 to 106 s each on 16 vCPUs (AMD EPYC).", "RPBE single point on a slab in our DFT code, with a search for lower electronic states, 2 runs (96 to 100 atoms): 39 to 66 s each on 16 vCPUs (AMD EPYC).", "searches for saddles and their ends with a learned potential, and not DFT (100 atoms): 17 s on one shared H100.", "rev-vdW-DF2 force constants of an adsorbate by finite differences in our DFT code (100 atoms): 950 s on 16 vCPUs (AMD EPYC)."]}